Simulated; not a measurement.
{"formula": "SrLa2Co3O9", "space_group": "P-1", "property": "effective masses", "method": {"name": "r²SCAN+U without spin–orbit coupling or phonons, as the bare bands' conductivity masses, averaged over each edge's carriers at 300 K", "program": "The DFT code and BoltzTraP2 26.3.1", "known_error": "We have no test on magnets, whose masses depend strongly on the functional and the U."}, "notes": ["A carrier's mass is the harmonic mean over directions.", "The distance to the next band is the least at one k-point, among the states within 0.1 eV of the edge.", "A density-of-states mass is that of one band with both spins which would hold as many carriers.", "The moments are held in their order, which a real crystal may have lost at 300 K. Another order, even of nearly the same energy, can halve or double a heavy mass.", "These masses can depend strongly on the U, and with the same U two codes differed by a quarter in one of our tests. Real carriers in such a crystal may hop as small polarons, which are left out.", "Coordinates of k are in the reciprocal axes of the conventional cell.", "The remaining notes are on the crystal's structure and ground state.", "In our tests on oxides, the gap in r²SCAN with a U missed measured ones by 0.5 eV on average, and was about as often too wide as too narrow.", "r²SCAN+U can choose the wrong magnetic order, or give one to a crystal that really has none.", "With a U, an order of the d orbitals can distort a crystal far more than it really does."], "caution": "Some of these results are doubtful; see the notes after them.", "structure": {"cell": {"a": 5.428, "b": 5.458, "c": 13.2, "alpha": 89.03, "beta": 88.75, "gamma": 60.77}, "sites": [["Sr", "2i", 0.0022, 0.0016, 0.2469], ["La", "2i", 0.3323, 0.3342, 0.5863], ["La", "2i", 0.3341, 0.3343, 0.0835], ["Co", "1a", 0, 0, 0], ["Co", "1b", 0, 0, 0.5], ["Co", "2i", 0.3341, 0.3334, 0.3337], ["Co", "2i", 0.3351, 0.3307, 0.8339], ["O", "2i", 0.0133, 0.4593, 0.2548], ["O", "2i", 0.1219, 0.2143, 0.9154], ["O", "2i", 0.1318, 0.6471, 0.4192], ["O", "2i", 0.2098, 0.1204, 0.4198], ["O", "2i", 0.219, 0.6624, 0.9229], ["O", "2i", 0.3298, 0.8921, 0.0806], ["O", "2i", 0.3494, 0.7791, 0.582], ["O", "2i", 0.4685, 0.5408, 0.2515], ["O", "2i", 0.4681, 0.9847, 0.7455]], "relaxed_in": "r²SCAN+U (U = 2.3 eV on Co)", "starting_structure": "a calculated one from the Materials Project"}, "values": {"electron_mass_mₑ": 1.2, "electron_masses_by_direction_mₑ": {"at 3° from [1−10]": 0.77, "at 4° from [110]": 1.0, "at 3° from the normal to the ab plane": 8.1}, "electron_density_of_states_mass_mₑ": 0.96, "effective_density_of_conduction_states_at_300_K_per_cm3": 2.4e+19, "conduction_bottom_at": "zone-boundary point k = (0.5, 0.5, 0)", "distance_to_the_next_conduction_band_of_its_spin_eV": 0.32, "distance_to_the_conduction_bottom_of_the_other_spin_eV": 0.35, "hole_mass_mₑ": 0.66, "hole_masses_by_direction_mₑ": {"at 23° from [11−1]": 0.34, "at 28° from [1−10]": 0.94, "at 21° from [011]": 1.8}, "hole_density_of_states_mass_mₑ": 0.67, "effective_density_of_valence_states_at_300_K_per_cm3": 1.4e+19, "valence_top_at": "zone-boundary point k = (0.5, 0.5, 0.5)", "distance_to_the_next_valence_band_of_its_spin_eV": 0.17, "distance_to_the_valence_top_of_the_other_spin_eV": 0.39}, "ground_state": {"method": "r²SCAN+U", "program": "dft", "energy_above_hull_meV_per_atom": 10, "magnetic_order": "ferromagnetic", "kind_of_order_is_decided_in_this_method": false}, "notes_on_the_results": {"notes": ["The gap of these bands, 0.55 eV, is well under HSE06's, 1.49, but HSE06 can overstate the gaps of such compounds, so either may be the nearer.", "The real crystal may be a metal, without these band edges.", "The remaining notes are on the crystal's structure and ground state.", "The crystal's relaxation began in space group C2/m with 30 atoms in the primitive cell, and didn't keep that symmetry."]}, "run_times": {"this_property": ["r²SCAN+U single point with band energies, 7 runs (30 atoms, 140 k-points, spin-polarised): from 52 s (bands at 98 k-points) to 3.6 min (bands at 160 k-points) on 16 vCPUs, summing to 15 min.", "BoltzTraP2, band interpolation and Boltzmann transport (30 atoms, 9 bands, 630 irreducible k-points): 8 s on 4 vCPUs (Intel Xeon).", "Together these used 4.1 vCPU-hours."]}}